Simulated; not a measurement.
{"formula": "Cs6AlSb3", "space_group": "P2_1/m", "property": "orbital make-up of the electronic states", "method": {"name": "r²SCAN+rVV10, with Löwdin's projections of the states", "program": "our DFT code", "known_error": "In our tests on 61 crystals, our DFT code and VASP agreed within 0.05 eV on a centre and 1 point on a share nine times in ten, but another choice of orbitals often changes a share by 10 to 60% of itself, and typically moves a centre by 0.1 eV, or by 0.3 for an early metal's d and 0.7 for a metal's p."}, "notes": ["Our DFT code projects the states on free atoms' orbitals, made orthogonal by Löwdin's method, and our own script averages over energy, so counts and shares are approximate.", "A shell's centre is the mean energy of the middle 80% of its filled states, over all its element's atoms, and its marks are the means around their 10% and 90% points. Its count includes its share of the bonds, so a formally empty shell has one too.", "Energies are from the valence-band top, and states are counted down to −17 eV. A shell may have gaps between its marks, so its centre is a mean and needn't be a level. Weight in a distant band can pull a mark far out, and the centre too.", "The shares of the highest filled and the lowest empty state are means over any states that are degenerate with them. Those within 0.3 eV can differ, since a flatter band nearby can outweigh that state.", "The empty d shell of Cs isn't projected on, so the other atoms' shares take in part of that weight.", "These states are calculated without spin–orbit coupling, which would split Cs 5p and Sb 5p.", "The remaining notes are on the crystal's structure and ground state.", "Without spin–orbit coupling, a narrow gap in r²SCAN+rVV10 of a compound of Sb, Te, Hg or Tl can be too wide as well as too narrow."], "caution": "Some of these results are doubtful; see the notes after them.", "structure": {"cell": {"a": 10.8, "b": 6.486, "c": 12.664, "beta": 101.09}, "sites": [["Cs", "2e", 0.0429, 0.25, 0.0776], ["Cs", "2e", 0.0516, 0.25, 0.4462], ["Cs", "2e", 0.37, 0.25, 0.9823], ["Cs", "2e", 0.3821, 0.25, 0.3262], ["Cs", "2e", 0.3998, 0.25, 0.6348], ["Cs", "2e", 0.7414, 0.25, 0.215], ["Al", "2e", 0.826, 0.25, 0.7209], ["Sb", "2e", 0.0728, 0.25, 0.7678], ["Sb", "2e", 0.6902, 0.25, 0.8762], ["Sb", "2e", 0.7125, 0.25, 0.5182]], "relaxed_in": "r²SCAN+rVV10", "starting_structure": "a measured one from the Crystallography Open Database"}, "values": {"filled_shells": {"Cs 5p": {"electrons_per_atom": 6.0, "centre_eV": -9.93, "lower_mark_eV": -10.6, "upper_mark_eV": -9.3}, "Al 3p": {"electrons_per_atom": 2.0, "centre_eV": null, "lower_mark_eV": null, "upper_mark_eV": -1.3}, "Sb 5s": {"electrons_per_atom": 1.7, "centre_eV": -7.99, "lower_mark_eV": -9.1, "upper_mark_eV": -6.0}, "Sb 5p": {"electrons_per_atom": 4.5, "centre_eV": -0.93, "lower_mark_eV": -2.7, "upper_mark_eV": -0.3}}, "shares_within_0.3_eV_of_the_valence_band_top_percent": {"Sb 5p": 88, "the rest": 12}, "shares_within_0.3_eV_of_the_conduction_band_bottom_percent": {"Al 3p": 31, "Sb 5p": 13, "Sb 5s": 3, "the rest": 54}, "shares_of_the_highest_filled_state_percent": {"Sb 5p": 89, "the rest": 11}, "shares_of_the_lowest_empty_state_percent": {"Sb 5s": 21, "Sb 5p": 4, "the rest": 75}}, "ground_state": {"method": "r²SCAN+rVV10", "program": "our DFT code", "energy_above_hull_meV_per_atom": 0, "magnetic_order": "none"}, "notes_on_the_results": {"notes": ["Part of Al 3p lies far down, among the s bands, which pull its lower mark down to −8.4 eV, and can pull its centre too, which comes out at −3.22 eV, so neither is given as a value.", "The highest energy at which Cs 5p holds most of the states is −9.05 eV, and the next band begins 0.30 eV above that.", "The rest of the states lies in shells that aren't named, such as most elements' outer s, or in no orbital, as between the atoms. At the conduction-band bottom it is so large that the named shells are a poor description. Most metals' empty p shells aren't projected on, so their neighbours' counts and shares take in part of that weight."]}, "run_times": {"this_property": ["Our DFT code, r²SCAN+rVV10 single point with density of states (20 atoms, 36 k-points, 270-point k-mesh for the density of states): 1.7 min on 16 vCPUs (AMD EPYC)."]}}